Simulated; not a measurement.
{"formula": "Cs3RbAu6S5", "space_group": "P31m", "property": "orbital make-up of the electronic states", "method": {"name": "r²SCAN+rVV10, with Löwdin's projections of the states", "program": "our DFT code", "known_error": "In our tests on 61 crystals, our DFT code and VASP agreed within 0.05 eV on a centre and 1 point on a share nine times in ten, but another choice of orbitals often changes a share by 10 to 60% of itself, and typically moves a centre by 0.1 eV, or by 0.3 for an early metal's d and 0.7 for a metal's p."}, "notes": ["Our DFT code projects the states on free atoms' orbitals, made orthogonal by Löwdin's method, and our own script averages over energy, so counts and shares are approximate.", "A shell's centre is the mean energy of the middle 80% of its filled states, over all its element's atoms, and its marks are the means around their 10% and 90% points. Its count includes its share of the bonds, so a formally empty shell has one too.", "Energies are from the valence-band top, and states are counted down to −12 eV, or −17 for Cs 5p, Rb 4p and S 3p. A shell may have gaps between its marks, so its centre is a mean and needn't be a level. Weight in a distant band can pull a mark far out, and the centre too.", "The shares of the highest filled and the lowest empty state are means over any states that are degenerate with them. Those within 0.3 eV can differ, since a flatter band nearby can outweigh that state.", "The empty d shell of Cs isn't projected on, so the other atoms' shares take in part of that weight.", "These states are calculated without spin–orbit coupling, which would split Au 5d, Cs 5p and Rb 4p.", "The remaining notes are on the crystal's structure and ground state.", "The gap in r²SCAN+rVV10 is typically 20 to 30% too narrow, by our tests."], "caution": "Some of these results are doubtful; see the notes after them.", "values": {"filled_shells": {"Cs 5p": {"electrons_per_atom": 6.0, "centre_eV": -8.17, "lower_mark_eV": -8.3, "upper_mark_eV": -7.6}, "Rb 4p": {"electrons_per_atom": 6.0, "centre_eV": -10.54, "lower_mark_eV": -10.6, "upper_mark_eV": -10.4}, "Au 5d": {"electrons_per_atom": 9.6, "centre_eV": -3.12, "lower_mark_eV": -4.9, "upper_mark_eV": -1.7}, "S 3p": {"electrons_per_atom": 4.8, "centre_eV": -2.57, "lower_mark_eV": -5.7, "upper_mark_eV": -0.3}}, "shares_within_0.3_eV_of_the_valence_band_top_percent": {"S 3p": 69, "Au 5d": 24, "the rest": 7}, "shares_within_0.3_eV_of_the_conduction_band_bottom_percent": {"S 3p": 5, "Au 5d": 1, "the rest": 94}, "shares_of_the_highest_filled_state_percent": {"S 3p": 72, "Au 5d": 23, "the rest": 5}, "shares_of_the_lowest_empty_state_percent": {"S 3p": 5, "Au 5d": 1, "the rest": 94}}, "structure": {"cell": {"a": 10.279, "c": 5.075}, "sites": [["Cs", "3c", 0.4018, 0, 0], ["Rb", "1a", 0, 0, 0.2799], ["Au", "6d", 0.1702, 0.7211, 0.5214], ["S", "2b", "1/3", "2/3", 0.2966], ["S", "3c", 0.7626, 0, 0.75]], "relaxed_in": "r²SCAN+rVV10", "starting_structure": "a calculated one, made by putting other elements into a structure from the Materials Project or the Crystallography Open Database and relaxing it with the learned potential PET-OMat"}, "ground_state": {"method": "r²SCAN+rVV10", "program": "our DFT code", "energy_above_hull_meV_per_atom": 8, "magnetic_order": "none"}, "notes_on_the_results": {"notes": ["The highest energy at which Cs 5p holds most of the states is −8.00 eV, and the next band begins 1.85 eV above that. The highest energy at which Rb 4p holds most of the states is −10.40 eV, and the next band begins 2.00 eV above that.", "The rest of the states lies in shells that aren't named, such as most elements' outer s, or in no orbital, as between the atoms. At the conduction-band bottom it is so large that the named shells are a poor description. Most metals' empty p shells aren't projected on, so their neighbours' counts and shares take in part of that weight."]}, "run_times": {"this_property": ["Our DFT code, r²SCAN+rVV10 single point with density of states (15 atoms, 45 k-points, 539-point k-mesh for the density of states): 98 s on 16 vCPUs (Intel Xeon)."]}}